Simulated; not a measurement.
{"formula": "TmRh4B4", "space_group": "P4_2/nmc", "property": "orbital make-up of the electronic states", "method": {"name": "r²SCAN, with Löwdin's projections of the states", "program": "our DFT code", "known_error": "In our tests on 61 crystals, our DFT code and VASP agreed within 0.05 eV on a centre and 1 point on a share nine times in ten, but another choice of orbitals often changes a share by 10 to 60% of itself, and typically moves a centre by 0.1 eV, or by 0.3 for an early metal's d and 0.7 for a metal's p."}, "notes": ["Our DFT code projects the states on free atoms' orbitals, made orthogonal by Löwdin's method, and our own script averages over energy, so counts and shares are approximate.", "A shell's centre is the mean energy of the middle 80% of its filled states, over all its element's atoms, and its marks are the means around their 10% and 90% points. Its count includes its share of the bonds, so a formally empty shell has one too.", "Energies are from the Fermi level, and states are counted down to −12 eV, or −17 for Tm 5d and B 2p. A shell may have gaps between its marks, so its centre is a mean and needn't be a level. Weight in a distant band can pull a mark far out, and the centre too.", "Densities of states are of both spins, and are converged to about 5%, except beside narrow peaks and in dips. Those at the Fermi level are averaged over about 0.1 eV, so beside a steep edge they take in its tail.", "The rest of the states lies in shells that aren't named, such as most elements' outer s, or in no orbital, as between the atoms. Most metals' empty p shells aren't projected on, so their neighbours' counts and shares take in part of that weight.", "The d shell of Tm is wide enough to take in part of the neighbours' states, so its weight in the filled states and at the Fermi level can be too high.", "The remaining notes are on the crystal's structure and ground state.", "Tm is calculated as trivalent, with its 4f electrons held in the core, so their moment and levels are left out. Its PAW file is pslibrary's, regenerated with an added f projector that was set by agreement with VASP."], "values": {"filled_shells": {"Tm 5d": {"electrons_per_atom": 1.9, "centre_eV": -3.7, "lower_mark_eV": -8.9, "upper_mark_eV": -0.6}, "Rh 4d": {"electrons_per_atom": 8.1, "centre_eV": -3.64, "lower_mark_eV": -6.6, "upper_mark_eV": -1.3}, "B 2p": {"electrons_per_atom": 2.4, "centre_eV": -4.85, "lower_mark_eV": -8.1, "upper_mark_eV": -1.4}}, "states_at_the_fermi_level_per_eV_per_atom": 0.45, "mean_states_per_eV_per_atom_in_ranges_from_the_fermi_level": {"−1.5 to 0 eV": 0.4, "−0.3 to 0 eV": 0.43, "0 to 0.3 eV": 0.37, "0 to 1.5 eV": 0.39}, "shares_at_the_fermi_level_percent": {"Rh 4d": 53, "B 2p": 25, "Tm 5d": 13, "the rest": 9}, "states_at_the_fermi_level_per_eV_per_atom_of_its_element": {"Tm 5d": 0.54, "Rh 4d": 0.54, "B 2p": 0.26}}, "structure": {"origin_choice": 2, "cell": {"a": 5.292, "c": 7.376}, "sites": [["Tm", "2a", 0.75, 0.25, 0.75], ["Rh", "8g", 0.25, 0.5015, 0.6035], ["B", "8g", 0.25, 0.0801, 0.8986]], "relaxed_in": "r²SCAN", "starting_structure": "a calculated one from the Materials Project"}, "ground_state": {"method": "r²SCAN", "program": "our DFT code", "energy_above_hull_meV_per_atom": 16, "magnetic_order_without_4f_moments": "none"}, "notes_on_the_results": {"notes": ["Within 1.5 eV of the Fermi level the density of states, per eV and atom and averaged over about 0.1 eV, is highest (0.88) at the lower end of that range. Within 1.5 eV of the Fermi level it is lowest (0.19) at −0.90 eV."]}, "run_times": {"this_property": ["Our DFT code, r²SCAN single point with density of states (18 atoms, 245 k-points, 1,521-point k-mesh for the density of states): 23 s on 16 vCPUs (AMD EPYC)."]}}